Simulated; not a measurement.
{"formula": "Rb3CoF6", "space_group": "P-1", "property": "Bader charges", "method": {"name": "r²SCAN+U (U = 2.3 eV on Co), with Bader's analysis of the density", "program": "our DFT code", "known_error": "In our tests on over 100 crystals, our DFT code's and VASP's mean charges of an element differed by 0.01 e in the median, and by about 0.3 e at most, in perchlorates, where our DFT code's match a calculation with all the electrons."}, "notes": ["A Bader charge is not an oxidation state: in a salt it's usually smaller, and in an alloy it also counts how the atoms share the space.", "Our own script averages the atoms' charges, and gives any maximum of the density on a bond between two like atoms of a non-metal or metalloid to those atoms.", "The remaining notes are on the crystal's structure and ground state.", "In our tests on five chlorides and bromides, the gap in r²SCAN with a U was up to 1.5 eV too narrow. We have tested no fluoride, whose gap may be several eV too narrow.", "r²SCAN+U can choose the wrong magnetic order, or give one to a crystal that really has none."], "caution": "The crystal's structure or ground state is in some doubt; see the notes after the results.", "values": {"mean_charges_e": {"Rb": 0.91, "Co": 1.99, "F": -0.79}, "mean_basin_volumes_Å3": {"Rb": 25.9, "Co": 7.2, "F": 16.1}}, "structure": {"cell": {"a": 6.128, "b": 6.237, "c": 6.475, "alpha": 61.3, "beta": 62.27, "gamma": 61.78}, "sites": [["Rb", "1a", 0, 0, 0], ["Rb", "2i", 0.255, 0.2381, 0.2652], ["Co", "1h", 0.5, 0.5, 0.5], ["F", "2i", 0.2257, 0.3588, 0.6507], ["F", "2i", 0.2808, 0.7593, 0.6641], ["F", "2i", 0.3793, 0.7335, 0.2168]], "relaxed_in": "r²SCAN+U (U = 2.3 eV on Co)", "starting_structure": "a calculated one from the Open Quantum Materials Database"}, "ground_state": {"method": "r²SCAN+U", "program": "our DFT code", "energy_above_hull_meV_per_atom": 0, "magnetic_order": "antiferromagnetic", "kind_of_order_is_decided_in_this_method": false}, "notes_on_the_results": {"notes": ["The remaining notes are on the crystal's structure and ground state.", "The magnetic order is undecided, since the lowest states are too close to rank with confidence.", "The gap depends on the order: in r²SCAN+U and on the same k-points, another state, with a net moment of 4.0 μB per formula unit, has a gap that is 0.06 eV narrower."]}, "run_times": {"this_property": ["Our DFT code, r²SCAN+U single point with Bader charges (20 atoms, 108 k-points, spin-polarised): 48 s on 16 vCPUs (Intel Xeon)."]}}